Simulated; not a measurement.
{"formula": "Ag6Sn", "space_group": "R-3m", "property": "electric field gradients and quadrupole couplings", "method": {"name": "r²SCAN", "program": "dft", "known_error": "In our tests on 74 crystals, 83 quadrupole couplings of various elements lay typically 10% from the measured ones, and within 25% four times in five, though small ones can be far off."}, "notes": ["Spin–orbit coupling is left out, which can move the gradients at and beside Sn. In our tests it moved some heavy elements' by next to nothing, and Bi's in Bi₂Se₃ by over half.", "The remaining notes are on the crystal's structure and ground state.", "r²SCAN puts grey tin, the reference for Sn, about 0.1 eV per atom too far below white tin, the metal (against the real difference in Mehl et al., arXiv:2010.07168). So a metal's formation energy can be about 0.1 eV too high for each Sn atom, as our fit to measured intermetallics also finds, with a wide scatter. That changes its energy above the hull only where elemental Sn is a competing phase."], "caution": "Some of these results are doubtful; see the notes after them.", "structure": {"cell": {"a": 4.687, "c": 20.115}, "sites": [["Ag", "6c", 0, 0, 0.1443], ["Ag", "6c", 0, 0, 0.285], ["Ag", "6c", 0, 0, 0.4308], ["Sn", "3a", 0, 0, 0]], "relaxed_in": "r²SCAN", "starting_structure": "a calculated one from the Alexandria database"}, "values": {"sites": null}, "ground_state": {"method": "r²SCAN", "program": "dft", "energy_above_hull_meV_per_atom": 37, "magnetic_order": "none"}, "notes_on_the_results": {"notes": ["The gradients are for atoms at rest. Vzz is the tensor's principal value of largest size, in 10²¹ V/m², and η its asymmetry. A site's number counts its element's sites in the structure's order. None is given as a value, since a gradient at Ag didn't settle.", "The gradient at Ag1 didn't settle, since its Vzz of about +0.48 changes by 0.22 on a coarser mesh of k-points.", "The gradient at Ag2 didn't settle, since its Vzz of about −0.46 changes by 0.16 on a coarser mesh of k-points.", "The gradient at Ag3 didn't settle, since its Vzz of about −0.16 changes by 0.15 on a coarser mesh of k-points.", "Vzz at other sites: Sn +1.83. Vzz at Sn is unsure, since it changes much with the k-points.", "At another element's site that isn't called unsure, a coarser mesh of k-points may change the gradient by up to a quarter, or by 0.04 × 10²¹ V/m² where it is small."]}, "run_times": {"this_property": ["r²SCAN single point with electric field gradients (7 atoms, 3,136 k-points): 13 s on 16 vCPUs (Intel Xeon).", "r²SCAN single point with electric field gradients (7 atoms, 1,568 k-points): 31 s on 4 vCPUs (Intel Xeon).", "Together these used 5.5 vCPU-minutes."]}}